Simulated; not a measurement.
{"formula": "MgNi2Fe3Sb(PO4)6", "space_group": "P1", "property": "Bader charges", "method": {"name": "r²SCAN+U (U = 2.4 eV on Ni and 2.5 eV on Fe), with Bader's analysis of the density", "program": "our DFT code", "known_error": "In our tests on over 100 crystals, our DFT code's and VASP's mean charges of an element differed by 0.01 e in the median, and by about 0.3 e at most, in perchlorates, where our DFT code's match a calculation with all the electrons."}, "notes": ["Sites are numbered by element in the order of the structure's list, and are given only where an element's atoms differ by 0.05 e or more.", "A Bader charge is not an oxidation state: in a salt it's usually smaller, and in an alloy it also counts how the atoms share the space.", "Our own script averages the atoms' charges, and gives any maximum of the density on a bond between two like atoms of a non-metal or metalloid to those atoms.", "The values leave out spin–orbit coupling.", "The remaining notes are on the crystal's structure and ground state.", "In our tests on oxides, the gap in r²SCAN with a U missed measured ones by 0.5 eV on average, and was about as often too wide as too narrow.", "r²SCAN+U can choose the wrong magnetic order, or give one to a crystal that really has none."], "caution": "The crystal's structure or ground state is in some doubt; see the notes after the results.", "values": {"mean_charges_e": {"Mg": 1.78, "Ni": 1.46, "Fe": 1.73, "Sb": 3.24, "P": 3.89, "O": -1.52}, "charges_of_unlike_sites_e": {"Fe1": 1.56, "Fe2": 1.57, "Fe3": 2.07, "O1": -1.45, "O2": -1.48, "O3": -1.55, "O4": -1.51, "O5": -1.46, "O6": -1.6, "O7": -1.5, "O8": -1.56, "O9": -1.43, "O10": -1.54, "O11": -1.54, "O12": -1.52, "O13": -1.52, "O14": -1.54, "O15": -1.55, "O16": -1.49, "O17": -1.57, "O18": -1.54, "O19": -1.59, "O20": -1.5, "O21": -1.56, "O22": -1.47, "O23": -1.52, "O24": -1.5}, "mean_basin_volumes_Å3": {"Mg": 5.0, "Ni": 10.5, "Fe": 9.1, "Sb": 8.6, "P": 2.8, "O": 15.1}}, "structure": {"cell": {"a": 8.362, "b": 8.495, "c": 8.536, "alpha": 61.89, "beta": 61.95, "gamma": 62.15}, "sites": [["Mg", "1a", -0.0002, -0.0014, 0.0019], ["Ni", "1a", 0.2689, 0.8608, 0.6383], ["Ni", "1a", 0.7464, 0.3703, 0.1421], ["Fe", "1a", 0.4093, 0.0125, 0.7813], ["Fe", "1a", 0.5955, 0.2231, 0.9894], ["Fe", "1a", 0.9019, 0.4961, 0.2855], ["Sb", "1a", 0.1113, 0.7118, 0.5035], ["P", "1a", 0.0004, 0.313, 0.6865], ["P", "1a", 0.1881, 0.1062, 0.1868], ["P", "1a", 0.2979, 0.5992, 0.0984], ["P", "1a", 0.5094, 0.4085, 0.5813], ["P", "1a", 0.715, 0.8998, 0.3906], ["P", "1a", 0.8152, 0.8061, 0.8976], ["O", "1a", 0.0149, 0.7868, 0.7289], ["O", "1a", 0.0692, 0.4701, 0.6545], ["O", "1a", 0.1519, 0.1134, 0.7088], ["O", "1a", 0.1605, 0.5016, 0.1517], ["O", "1a", 0.1819, 0.9458, 0.3874], ["O", "1a", 0.1927, 0.0367, 0.049], ["O", "1a", 0.2374, 0.6754, 0.2608], ["O", "1a", 0.27, 0.7747, 0.9218], ["O", "1a", 0.3472, 0.6142, 0.5654], ["O", "1a", 0.3638, 0.1502, 0.1323], ["O", "1a", 0.4286, 0.2671, 0.6143], ["O", "1a", 0.503, 0.4703, 0.0732], ["O", "1a", 0.516, 0.9174, 0.5341], ["O", "1a", 0.5736, 0.38, 0.7315], ["O", "1a", 0.6481, 0.865, 0.8393], ["O", "1a", 0.6577, 0.4378, 0.3821], ["O", "1a", 0.7357, 0.0841, 0.2262], ["O", "1a", 0.7887, 0.7436, 0.3117], ["O", "1a", 0.8157, 0.9518, 0.9533], ["O", "1a", 0.834, 0.6087, 0.0444], ["O", "1a", 0.8558, 0.2886, 0.8882], ["O", "1a", 0.8565, 0.8539, 0.4891], ["O", "1a", 0.933, 0.3628, 0.5307], ["O", "1a", 0.9947, 0.2618, 0.2176]], "relaxed_in": "r²SCAN+U (U = 2.4 eV on Ni and 2.5 eV on Fe)", "starting_structure": "a calculated one from the Materials Project"}, "ground_state": {"method": "r²SCAN+U", "program": "our DFT code", "energy_above_hull_meV_per_atom": 76, "magnetic_order": "ferrimagnetic", "kind_of_order_is_decided_in_this_method": false}, "notes_on_the_results": {"notes": ["The remaining notes are on the crystal's structure and ground state.", "The magnetic order is undecided, since the lowest states are too close to rank with confidence."]}, "run_times": {"this_property": ["Our DFT code, r²SCAN+U single point with Bader charges (37 atoms, 90 k-points, spin-polarised): 4.3 min on 16 vCPUs (AMD EPYC)."]}}